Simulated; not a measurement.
{"formula": "BaLaAlO4", "space_group": "P2_1/m", "property": "Bader charges", "method": {"name": "r²SCAN, with Bader's analysis of the density", "program": "our DFT code", "known_error": "In our tests on over 100 crystals, our DFT code's and VASP's mean charges of an element differed by 0.01 e in the median, and by about 0.3 e at most, in perchlorates, where our DFT code's match a calculation with all the electrons."}, "notes": ["A Bader charge is not an oxidation state: in a salt it's usually smaller, and in an alloy it also counts how the atoms share the space.", "Our own script averages the atoms' charges, and gives any maximum of the density on a bond between two like atoms of a non-metal or metalloid to those atoms.", "The remaining notes are on the crystal's structure and ground state.", "The gap in r²SCAN is typically 20 to 30% too narrow, by our tests."], "values": {"mean_charges_e": {"Ba": 1.6, "La": 2.11, "Al": 2.53, "O": -1.56}, "mean_basin_volumes_Å3": {"Ba": 25.5, "La": 18.6, "Al": 3.5, "O": 17.2}}, "structure": {"cell": {"a": 5.806, "b": 5.826, "c": 7.247, "beta": 108.35}, "sites": [["Ba", "2e", 0.2023, 0.25, 0.4266], ["La", "2e", 0.291, 0.25, 0.9592], ["Al", "2e", 0.7421, 0.25, 0.8152], ["O", "2e", 0.9339, 0.25, 0.6695], ["O", "2e", 0.9304, 0.25, 0.0592], ["O", "4f", 0.4603, 0.5168, 0.2199]], "relaxed_in": "r²SCAN", "starting_structure": "a calculated one from the Alexandria database"}, "ground_state": {"method": "r²SCAN", "program": "our DFT code", "energy_above_hull_meV_per_atom": 96, "magnetic_order": "none"}, "notes_on_the_results": {"notes": ["The remaining notes are on the crystal's structure and ground state.", "The crystal lies 96 meV per atom above another structure of this formula, one from the Materials Project in space group P2_12_12_1."]}, "run_times": {"this_property": ["Our DFT code, r²SCAN single point with Bader charges (14 atoms, 160 k-points): 29 s on 4 vCPUs (AMD EPYC)."]}}